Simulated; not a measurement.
{"material": "Immm V₃B₄(001) on R-3m Sb(0001)", "family": "joints between two conductors", "design": {"substrate": "Sb", "film": "V3B4", "fit": 1}, "method": "One abrupt interface between two stoichiometric slabs in vacuum, at 0 K, with the film strained to the substrate. Indices are on the axes of each space group's standard setting. Each crystal was relaxed beforehand in r²SCAN+rVV10 in VASP. The learned potential PET-MAD ranked its faces and endings, and with D3 chose the arrangement, and but for magnetic metals and some other magnets set the film's thinning and inner displacements and each slab's far face, which DFT holds as they are. r²SCAN+rVV10 in our DFT code (PAW, 480 eV, dipole correction) relaxed up to 6 Å on each side of the interface, and the same atoms of each slab alone, for up to three pairs of endings. The values are those of the pair with the highest work of separation less the cost of its two cuts, which is the potential's less what the bare slabs gain in DFT.", "check_against_measurements": {"summary": "The works were compared with published values for 30 pairs. The 6 pairs of solid elements, whose values rest on estimated surface energies, were 0.27 J/m² off (root mean square), but the 24 of a metal on a carbide, nitride or boride, mostly measured as liquid drops and then raised by 28% (the median by which the solid metals' calculated surface energies exceed their liquids' measured surface tensions), were 1.3 J/m² too high on average, and their differences hardly beat predicting none (1.15 against 1.26 J/m²). The work functions of 41 faces, nearly all of elements, were 0.31 eV off, and 0.11 eV too low on average. Works between other compounds, and the distance, are unchecked. About a fifth of the library was added after this comparison: most of its magnets, ordered alloys and semimetals, every crystal of over 24 atoms, and those with Pr, Nd or a noble gas.", "properties": {"work of separation": {"bar": "missed, with an error in a change of 1.18 J/m², against a bar of 0.45 and 1.44 for predicting no change", "least_change_taken_as_resolved": "1.45 J/m²"}, "contact potential": {"bar": "missed, with an error in a change of 0.41 eV, against a bar of 0.30 and 0.82 for predicting no change", "least_change_taken_as_resolved": "0.45 eV"}}}, "warnings": ["Nothing tests how far the two crystals would react in time, or whether this interface could be grown. Other faces, endings or oxygen contents can give very different values."], "caution": "Some of these results are doubtful; see the notes after them.", "substrate": {"formula": "Sb", "space_group": "R-3m", "lattice_lengths_A": [4.33, 4.33, 11.337], "face": "(0001)", "cells_in_the_ending": 1, "outer_planes_before_relaxing": "Sb, Sb at 1.5 Å", "bare_work_function_eV": 4.26}, "film": {"formula": "V3B4", "space_group": "Immm", "lattice_lengths_A": [2.967, 3.022, 13.148], "face": "(001)", "cells_in_the_ending": 1, "outer_planes_before_relaxing": "V, B at 0.7 Å, B at 1.6 Å, V at 2.5 Å", "on_the_relaxed_bare_face": "each element's outermost atom lies at a depth of 0.0 Å for V and 0.6 Å for B", "note": "The lattice lengths are the unstrained crystal's, and the bare levels the strained film's.", "bare_work_function_eV": 4.06}, "fit": "9 cells of V₃B₄(001) on 5 of Sb(0001), with [110] along [1-210], in 81.2 Å² and 166 atoms; the film is strained by +2.5% and −1.8% in the plane and +0.1% along its normal", "values": {"work_of_separation_J_per_m2": 2.14, "shortest_distance_across_A": 2.52, "contact_potential_eV": -0.2}, "standard_errors": {}, "definitions": {"work_of_separation_J_per_m2": "The energy to part the interface into two relaxed slabs, with the film still strained.", "shortest_distance_across_A": "The shortest distance between an atom of the substrate and one of the film.", "contact_potential_eV": "The film's work function less the substrate's, on the bare faces that join."}, "search": ["the learned potential PET-MAD, with D3's dispersion, relaxed 32 placings, and has a work of separation of 2.45 J/m² for this one", "Sb ends, before relaxing and in one cell of its face, in Sb, Sb at 1.5 Å", "V₃B₄ ends, before relaxing and in one cell of its face, in V, B at 0.7 Å, B at 1.6 Å, V at 2.5 Å"], "other_endings": [], "bonding": "shortest distance across 2.52 Å (B–Sb, the film's atom first); contacts within 1.17 times their covalent radii and 0.7 Å of both atoms' shortest: B–Sb 2.5 per nm² at 2.52–2.57 Å, V–Sb 22.2 per nm² at 2.61–3.17 Å", "structure": {"cell_A": [[4.33, 0.0, 0.0], [-2.165, 18.748, 0.0], [0.0, 0.0, 40.32]], "symbols": "Sb Sb Sb Sb Sb Sb Sb Sb Sb Sb Sb Sb Sb Sb Sb Sb Sb Sb Sb Sb Sb Sb Sb Sb Sb Sb Sb Sb Sb Sb Sb Sb Sb Sb Sb Sb Sb Sb Sb Sb V B B V B B V V B B V B B V V B B V B B V V B B V B B V V B B V B B V V B B V B B V V B B V B B V V B B V B B V V B B V B B V V B B V B B V V B B V B B V V B B V B B V V B B V B B V V B B V B B V V B B V B B V V B B V B B V V B B V B B V V B B V B B V", "substrate_atoms": 40, "positions_from_the_learned_potential_A": [[0.0, 0.01, 6.94], [2.17, 1.25, 8.44], [0.0, 2.5, 10.76], [2.16, 3.75, 12.25], [2.16, 1.25, 14.51], [-0.05, 2.61, 16.13], [-0.09, 17.97, 20.03], [-0.13, 1.56, 20.03], [2.17, 3.75, 6.94], [0.0, 5.0, 8.44], [2.17, 6.25, 10.76], [-0.0, 7.5, 12.25], [0.0, 5.0, 14.51], [2.16, 6.11, 16.12], [2.26, 3.79, 18.08], [-0.12, 5.2, 20.14], [0.0, 7.5, 6.94], [2.17, 8.75, 8.44], [0.0, 10.0, 10.76], [2.16, 11.25, 12.25], [2.16, 8.75, 14.51], [0.01, 9.93, 16.01], [0.01, 7.59, 18.13], [2.16, 8.88, 19.55], [2.17, 11.25, 6.94], [0.0, 12.5, 8.44], [2.17, 13.75, 10.76], [0.0, 15.0, 12.25], [0.0, 12.5, 14.51], [2.15, 13.79, 16.07], [2.15, 11.25, 17.93], [0.02, 12.36, 19.54], [0.0, 15.0, 6.94], [2.17, 16.25, 8.44], [0.0, 17.5, 10.76], [2.16, 18.75, 12.25], [2.16, 16.25, 14.51], [-0.0, 17.51, 16.01], [-0.03, 14.81, 18.03], [2.09, 15.5, 20.17], [2.07, 15.73, 33.38], [2.07, 17.81, 32.85], [0.99, 16.77, 31.89], [-1.18, 16.77, 30.99], [0.99, 16.77, 30.16], [2.07, 17.81, 29.23], [-0.1, 17.81, 28.56], [-0.09, 15.73, 26.92], [-0.09, 17.81, 26.25], [-1.18, 16.77, 25.32], [0.99, 16.77, 24.46], [-1.18, 16.78, 23.58], [-0.1, 17.81, 22.71], [2.07, 17.8, 21.95], [-0.09, 1.15, 33.38], [-0.09, 3.23, 32.85], [3.15, 2.19, 31.89], [0.99, 2.19, 30.99], [3.15, 2.19, 30.16], [-0.09, 3.23, 29.23], [2.07, 3.23, 28.56], [2.07, 1.14, 26.92], [2.07, 3.23, 26.26], [0.99, 2.19, 25.33], [3.16, 2.18, 24.47], [1.0, 2.18, 23.6], [2.07, 3.23, 22.69], [-0.09, 3.24, 22.08], [-0.09, 17.81, 33.38], [2.07, 1.14, 32.85], [0.99, 0.1, 31.89], [3.15, 0.1, 30.99], [0.99, 0.1, 30.16], [2.07, 1.14, 29.23], [-0.1, 1.14, 28.56], [2.07, 17.81, 26.92], [-0.09, 1.14, 26.25], [3.15, 0.1, 25.32], [0.99, 0.1, 24.46], [3.16, 0.1, 23.57], [-0.09, 1.14, 22.72], [2.07, 1.16, 22.01], [-0.09, 5.31, 33.38], [-0.09, 7.39, 32.85], [3.15, 6.35, 31.89], [0.99, 6.35, 30.99], [3.15, 6.35, 30.16], [-0.09, 7.39, 29.23], [2.07, 7.39, 28.56], [2.07, 5.31, 26.92], [2.07, 7.39, 26.25], [0.99, 6.35, 25.32], [3.15, 6.35, 24.47], [0.99, 6.36, 23.59], [2.08, 7.38, 22.67], [-0.09, 7.38, 21.99], [2.07, 3.23, 33.38], [2.07, 5.31, 32.85], [0.99, 4.27, 31.89], [3.15, 4.27, 30.99], [0.99, 4.27, 30.16], [2.07, 5.31, 29.23], [-0.1, 5.31, 28.56], [-0.09, 3.23, 26.92], [-0.09, 5.31, 26.25], [3.15, 4.27, 25.33], [0.99, 4.27, 24.48], [3.14, 4.28, 23.61], [-0.1, 5.32, 22.74], [2.07, 5.3, 22.02], [-0.09, 9.48, 33.38], [-0.09, 11.56, 32.85], [-1.18, 10.52, 31.89], [0.99, 10.52, 30.99], [-1.18, 10.52, 30.16], [-0.09, 11.56, 29.23], [2.07, 11.56, 28.56], [2.07, 9.48, 26.92], [2.07, 11.56, 26.25], [0.99, 10.52, 25.33], [-1.18, 10.51, 24.47], [0.99, 10.52, 23.6], [2.07, 11.54, 22.67], [-0.09, 11.58, 22.07], [2.07, 7.4, 33.38], [2.07, 9.48, 32.85], [0.99, 8.44, 31.89], [3.15, 8.43, 30.99], [0.99, 8.43, 30.16], [2.07, 9.48, 29.23], [-0.1, 9.48, 28.56], [-0.09, 7.39, 26.92], [-0.09, 9.47, 26.25], [3.16, 8.43, 25.32], [0.99, 8.43, 24.47], [3.17, 8.41, 23.59], [-0.09, 9.47, 22.66], [2.07, 9.45, 22.09], [-0.09, 13.64, 33.38], [-0.09, 15.73, 32.85], [-1.18, 14.68, 31.89], [0.99, 14.68, 30.99], [-1.18, 14.68, 30.16], [-0.09, 15.73, 29.23], [2.07, 15.73, 28.56], [2.07, 13.64, 26.92], [2.07, 15.73, 26.25], [0.98, 14.68, 25.33], [-1.18, 14.69, 24.47], [0.98, 14.68, 23.59], [2.07, 15.72, 22.73], [-0.09, 15.74, 22.03], [2.07, 11.56, 33.38], [2.07, 13.64, 32.85], [0.99, 12.6, 31.89], [-1.18, 12.6, 30.99], [0.99, 12.6, 30.16], [2.07, 13.64, 29.23], [-0.1, 13.64, 28.56], [-0.09, 11.56, 26.92], [-0.1, 13.64, 26.25], [-1.18, 12.6, 25.32], [0.98, 12.6, 24.47], [-1.18, 12.6, 23.6], [-0.11, 13.65, 22.7], [2.05, 13.62, 22.04]], "relaxed_positions_A": [[0.0, 0.01, 6.94], [2.17, 1.25, 8.44], [0.0, 2.5, 10.76], [2.16, 3.75, 12.25], [2.16, 1.25, 14.51], [-0.02, 2.62, 16.18], [-0.06, 17.99, 20.06], [-0.09, 1.55, 20.06], [2.17, 3.75, 6.94], [0.0, 5.0, 8.44], [2.17, 6.25, 10.76], [0.0, 7.5, 12.25], [0.0, 5.0, 14.51], [2.16, 6.11, 16.15], [2.18, 3.66, 18.07], [-0.11, 5.27, 20.26], [0.0, 7.5, 6.94], [2.17, 8.75, 8.44], [0.0, 10.0, 10.76], [2.16, 11.25, 12.25], [2.16, 8.75, 14.51], [0.0, 9.96, 16.01], [-0.02, 7.53, 18.15], [2.13, 8.85, 19.58], [2.17, 11.25, 6.94], [0.0, 12.5, 8.44], [2.17, 13.75, 10.76], [0.0, 15.0, 12.25], [0.0, 12.5, 14.51], [2.15, 13.76, 16.08], [2.17, 11.24, 17.97], [0.02, 12.4, 19.57], [0.0, 15.0, 6.94], [2.17, 16.25, 8.44], [0.0, 17.5, 10.76], [2.16, 18.75, 12.25], [2.16, 16.25, 14.51], [0.0, 17.52, 16.0], [-0.02, 14.87, 18.08], [2.1, 15.51, 20.21], [2.07, 15.73, 33.43], [2.07, 17.81, 32.9], [0.99, 16.77, 31.94], [-1.18, 16.77, 31.05], [0.98, 16.77, 30.21], [2.07, 17.81, 29.28], [-0.1, 17.81, 28.61], [-0.1, 15.73, 26.97], [-0.1, 17.81, 26.29], [-1.18, 16.77, 25.36], [0.98, 16.77, 24.51], [-1.18, 16.77, 23.62], [-0.09, 17.8, 22.73], [2.07, 17.79, 21.99], [-0.1, 1.15, 33.43], [-0.09, 3.23, 32.9], [3.15, 2.19, 31.94], [0.99, 2.18, 31.05], [3.15, 2.18, 30.21], [-0.1, 3.23, 29.28], [2.07, 3.23, 28.61], [2.07, 1.14, 26.97], [2.07, 3.22, 26.3], [0.99, 2.18, 25.36], [3.15, 2.18, 24.51], [0.99, 2.18, 23.63], [2.06, 3.24, 22.71], [-0.1, 3.23, 22.1], [-0.1, 17.81, 33.43], [2.07, 1.14, 32.9], [0.99, 0.1, 31.94], [3.15, 0.1, 31.05], [0.98, 0.1, 30.21], [2.07, 1.14, 29.28], [-0.1, 1.14, 28.61], [2.07, 17.81, 26.97], [-0.1, 1.14, 26.29], [3.15, 0.1, 25.36], [1.0, 0.1, 24.5], [3.15, 0.1, 23.61], [-0.09, 1.13, 22.74], [2.06, 1.16, 22.04], [-0.1, 5.31, 33.43], [-0.09, 7.39, 32.9], [3.15, 6.35, 31.94], [0.99, 6.35, 31.05], [3.15, 6.35, 30.21], [-0.1, 7.39, 29.28], [2.07, 7.39, 28.61], [2.07, 5.31, 26.97], [2.07, 7.39, 26.3], [0.99, 6.35, 25.36], [3.15, 6.36, 24.51], [0.99, 6.36, 23.62], [2.07, 7.38, 22.71], [-0.09, 7.41, 22.05], [2.07, 3.23, 33.43], [2.07, 5.31, 32.9], [0.99, 4.27, 31.94], [3.15, 4.27, 31.05], [0.98, 4.27, 30.21], [2.07, 5.31, 29.28], [-0.1, 5.31, 28.61], [-0.1, 3.23, 26.97], [-0.1, 5.31, 26.29], [3.15, 4.27, 25.37], [0.99, 4.27, 24.52], [3.13, 4.28, 23.63], [-0.1, 5.32, 22.78], [2.06, 5.31, 22.05], [-0.1, 9.48, 33.43], [-0.09, 11.56, 32.9], [-1.18, 10.52, 31.94], [0.99, 10.52, 31.05], [-1.18, 10.52, 30.21], [-0.1, 11.56, 29.28], [2.07, 11.56, 28.61], [2.07, 9.48, 26.97], [2.07, 11.56, 26.3], [0.98, 10.52, 25.37], [-1.18, 10.51, 24.52], [0.98, 10.52, 23.63], [2.07, 11.55, 22.72], [-0.09, 11.59, 22.1], [2.07, 7.39, 33.43], [2.07, 9.48, 32.9], [0.99, 8.43, 31.94], [3.15, 8.43, 31.05], [0.98, 8.43, 30.21], [2.07, 9.48, 29.28], [-0.1, 9.48, 28.61], [-0.1, 7.39, 26.97], [-0.1, 9.47, 26.3], [3.15, 8.43, 25.37], [0.99, 8.43, 24.52], [3.16, 8.43, 23.62], [-0.1, 9.49, 22.72], [2.07, 9.46, 22.11], [-0.1, 13.64, 33.43], [-0.09, 15.72, 32.9], [-1.18, 14.68, 31.94], [0.99, 14.68, 31.05], [-1.18, 14.68, 30.21], [-0.1, 15.73, 29.28], [2.07, 15.73, 28.61], [2.07, 13.64, 26.97], [2.07, 15.73, 26.29], [0.98, 14.69, 25.37], [-1.18, 14.69, 24.52], [0.98, 14.68, 23.63], [2.07, 15.72, 22.77], [-0.08, 15.72, 22.06], [2.07, 11.56, 33.43], [2.07, 13.64, 32.9], [0.99, 12.6, 31.94], [-1.18, 12.6, 31.05], [0.98, 12.6, 30.21], [2.07, 13.64, 29.28], [-0.1, 13.64, 28.61], [-0.1, 11.56, 26.97], [-0.1, 13.64, 26.3], [-1.18, 12.6, 25.37], [0.98, 12.6, 24.52], [-1.18, 12.6, 23.64], [-0.1, 13.65, 22.73], [2.06, 13.63, 22.09]], "largest_force_eV_per_A": 0.03}, "notes_on_the_results": {"warnings": ["Sb has few states at its Fermi level, which its faces, strain or doping can therefore move, and it's calculated without spin–orbit coupling.", "The joined cell has rearranged, moving an atom of Sb in Sb by 2.8 Å, and another search could end elsewhere."]}, "run_times": ["structure search with the learned potential PET-MAD and D3 (166 atoms): 247 s on 16 vCPUs (AMD EPYC).", "r²SCAN+rVV10 relaxation of a slab in our DFT code, 3 runs (40 to 166 atoms): 136 to 977 s each on 16 vCPUs (Intel Xeon).", "r²SCAN+rVV10 single point of a slab in our DFT code, 2 runs (126 to 166 atoms): 167 to 692 s each on 60 vCPUs (Intel Xeon).", "r²SCAN+rVV10 single point of a slab in our DFT code (40 atoms): 359 s on 16 vCPUs (Intel Xeon)."]}